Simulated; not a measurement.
{"formula": "Mn5S8", "space_group": "F-43m", "property": "relaxed structure and formation energy", "method": {"name": "r²SCAN", "program": "dft", "known_error": "On magnetic metals in our tests, it missed measured formation enthalpies by 0.08 eV per atom and volumes by 2% on average. Its competing phases and elements may have used any of our builds. Put on one zero, their energies agreed within 0.13 meV per atom in nine of ten, but about one magnetic run in fifty ended in another state."}, "notes": ["A learned potential took the relaxation's first steps, and DFT finished it. No distortion of lower symmetry was looked for, except any that an order of spins or orbitals brings, so the crystal may be unstable against one.", "The hull is built from a list of measured and predicted phases of these elements, in the same method. Most of those were relaxed by a learned potential and then loosely by DFT, which in a few left the potential's cell as it was.", "In our tests the cohesive energies of 22 transition metals missed by 0.4 eV per atom on average, and a compound carries its elements' errors in proportion.", "The states at the Fermi level are averaged over about 0.1 eV.", "A label such as Mn1 counts that element's sites, in the structure's order.", "The formation energy is relative to antiferromagnetic δ-Mn (lower in r²SCAN than its usual form) and orthorhombic S₈.", "Without a U, r²SCAN can turn an insulating sulfide or selenide with moments into a metal, as r²SCAN did GaV₄S₈ in our tests, though most such metals had no gap in HSE06 either.", "r²SCAN can give a metal moments that are too large, or that the real one lacks, and can choose the wrong order.", "r²SCAN's large moments on Mn made several metals' volumes over 5% too large in our tests."], "caution": "Some of these results are doubtful; see the notes after them.", "structure": {"cell": {"a": 9.941}, "sites": [["Mn", "4a", 0, 0, 0], ["Mn", "16e", 0.3801, 0.3801, 0.3801], ["S", "16e", 0.1359, 0.1359, 0.1359], ["S", "16e", 0.6174, 0.6174, 0.6174]], "relaxed_in": "r²SCAN", "before_relaxation": {"source": "a calculated one from the Alexandria database", "space_group": "F-43m", "cell": {"a": 9.794}, "sites": [["Mn", "4a", 0, 0, 0], ["Mn", "16e", 0.3804, 0.3804, 0.3804], ["S", "16e", 0.1361, 0.1361, 0.1361], ["S", "16e", 0.616, 0.616, 0.616]]}}, "values": {"formation_energy_eV_per_atom": -0.852, "energy_above_hull_meV_per_atom": 34, "cohesive_energy_eV_per_atom": 3.91, "band_gap_eV": 0.0, "states_at_fermi_level_per_eV_per_atom": 0.3, "unenhanced_sommerfeld_coefficient_mJ_per_K2_per_mol_of_atoms": 0.7, "density_g_per_cm3": 3.59, "volume_Å3_per_atom": 18.89, "magnetic_order": "ferrimagnetic", "kind_of_order_is_decided_in_this_method": false, "net_moment_μB_per_formula_unit": 9.0, "dimensions_of_bonding": 3, "is_polar": false, "nearest_neighbours_Å": {"Mn–S": 2.34}, "neighbours": {"Mn1": "4 S at 2.34 Å [MnS₄ tetrahedron]", "Mn2": "6 S (3 at 2.36 and 3 at 2.44 Å) [MnS₆ octahedron, angles 82 to 94°]", "S1": "4 Mn (1 at 2.34 and 3 at 2.44 Å)", "S2": "3 Mn at 2.36 Å"}, "shortest_distances_of_other_pairs_Å": {"Mn–Mn": 3.37}, "lowest_mixture_of_other_formulas": [{"formula": "MnS2", "space_group": "P-3m1", "share_of_atoms": 0.692, "formation_energy_eV_per_atom": -0.782, "structure_is_by_analogy": true}, {"formula": "MnS", "space_group": "F-43m", "share_of_atoms": 0.308, "formation_energy_eV_per_atom": -1.12, "structure_is_from": "the Materials Project"}], "energy_above_that_mixture_meV_per_atom": 34}, "notes_on_the_results": {"notes": ["Through its 4 S, Mn1 shares corners with 12 Mn (Mn–S–Mn 120°). Through its 6 S, Mn2 shares edges with 6 Mn, and corners with 3 Mn (Mn–S–Mn 120°).", "The MnS in the mixture lies 45 meV per atom below its usual form, which is in space group Fm-3m (COD 9008675).", "Another structure of this formula, one built by analogy with a form of Cr₅S₈, in space group C2/m, lies 2 meV per atom above the crystal, which counts as a tie, and its volume is about 3% smaller.", "The magnetic order is undecided, since the lowest states are too close to rank with confidence.", "The Mn ions lie on a symmetry axis and, by a rough count from the net moment, may have their d level partly filled, and no run started from a Jahn–Teller distortion that alternates from ion to ion. So r²SCAN could have missed a gap that needs such a distortion, or an order of the orbitals or charges.", "Its electrons could fill whole bands, but these overlap the next by at least 1.17 eV."]}, "run_times": {"relaxation_and_ground_state": ["The learned potential PET-OMat, first guess at the structure, which DFT may not use (13 atoms): 9 s on 4 vCPUs (AMD EPYC).", "r²SCAN single point, 4 runs (13 atoms, spin-polarised): from 22 s (6×6×6 k-mesh, light settings) to 46 s (7×7×7 k-mesh) on 4 vCPUs (Intel Xeon), summing to 2.1 min.", "r²SCAN single point, 13 runs (spin-polarised): from 8 s (26 atoms, 108 k-points, light settings) to 24 s (26 atoms, 256 k-points) on 16 vCPUs, summing to 2.8 min.", "r²SCAN relaxation, 4 runs (spin-polarised): from 9 s (13 atoms, 6×6×6 k-mesh, 5 steps) to 47 s (26 atoms, 96 k-points, 6 steps) on 16 vCPUs, summing to 99 s.", "r²SCAN single point with band energies, 2 runs (13 atoms, 8×8×8 k-mesh, spin-polarised): 7 s (bands at 2 k-points) and 13 s (bands at 45 k-points) on 16 vCPUs (AMD EPYC).", "Together these used 85 vCPU-minutes."]}}